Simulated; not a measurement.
{"formula": "Sr2AlRhO6", "space_group": "Fm-3m", "property": "magnetic ordering temperature, exchange couplings and magnons", "method": {"name": "r²SCAN linear response, with a classical Monte Carlo", "program": "The DFT code and UppASD 6.0.2"}, "notes": ["These values belong to the calculated collinear order, which may well not be the real one, and another order would have others.", "The spins are turned slightly, with all the electrons free to relax, and the energy is mapped on E = −Σ J e·e over pairs of unit vectors, so a positive J favours parallel spins.", "The model leaves out anisotropy, which can hold a collinear order against a small gain.", "The Curie–Weiss temperature is much rougher than an ordering temperature, and can have the wrong sign where couplings compete.", "A coupling's neighbours are the number of such pairs that an atom of its first site has, on average.", "The remaining notes are on the crystal's structure and ground state.", "Without a U, r²SCAN can turn an insulating oxide or halide with moments into a metal.", "r²SCAN can give a metal moments that are too large, or that the real one lacks, and can choose the wrong order."], "caution": "Some of these results are doubtful; see the notes after them.", "values": {"neel_temperature_K": null, "mean_field_temperature_K": null, "curie_weiss_temperature_K": 54, "model_keeps_the_order": false, "magnon_bandwidth_meV": null, "mean_spins_with_what_they_induce_μB": {"Rh": 1.74}, "chief_couplings": [{"pair": "Rh–Rh", "distance_Å": 5.44, "neighbours": 6, "spins": "parallel", "J_meV": 6.48}, {"pair": "Rh–Rh", "distance_Å": 5.44, "neighbours": 6, "spins": "opposed", "J_meV": 1.49}, {"pair": "Rh–Rh", "distance_Å": 7.69, "neighbours": 6, "spins": "opposed", "J_meV": -3.99}, {"pair": "Rh–Rh", "distance_Å": 10.87, "neighbours": 6, "spins": "parallel", "J_meV": -1.78}, {"pair": "Rh–Rh", "distance_Å": 10.87, "neighbours": 6, "spins": "parallel", "J_meV": 0.11}, {"pair": "Rh–Rh", "distance_Å": 12.15, "neighbours": 24, "spins": "half opposed", "J_meV": {"from": -0.63, "to": 0.21}}, {"pair": "Rh–Rh", "distance_Å": 16.31, "neighbours": 4, "spins": "parallel", "J_meV": 0.77}, {"pair": "Rh–Rh", "distance_Å": 16.31, "neighbours": 2, "spins": "parallel", "J_meV": 0.34}, {"pair": "Rh–Rh", "distance_Å": 16.31, "neighbours": 30, "spins": "60% opposed", "J_meV": -0.01}]}, "structure": {"cell": {"a": 7.687}, "sites": [["Sr", "8c", 0.25, 0.25, 0.25], ["Al", "4a", 0, 0, 0], ["Rh", "4b", 0.5, 0.5, 0.5], ["O", "24e", 0.2461, 0, 0]], "relaxed_in": "r²SCAN", "starting_structure": "a calculated one from the Alexandria database"}, "ground_state": {"method": "r²SCAN", "program": "dft", "energy_above_hull_meV_per_atom": 0, "magnetic_order": "antiferromagnetic"}, "notes_on_the_results": {"notes": ["With all its spins parallel, the crystal lies 13 meV per spin above this order in r²SCAN, which is far more than in the model. So its spins don't follow the model, and none of these values can be relied on.", "An oxide or a halide without a gap is often a false metal, whose couplings can be far from the real crystal's.", "In this calculation it is a metal. The moment on O (0.12 μB) counts as induced, and not as a spin. Induced moments are by Hirshfeld's partitioning.", "All of one atom's couplings add up to: Rh +51.4 meV. In such a sum each counts as positive where it favours this order. The model fades them out between 12 and 24 Å, and each sum is of the faded ones, though the chief couplings are given whole. Pairs that the crystal's symmetry relates have different couplings in this order, which no Heisenberg model on a rigid lattice would give. The couplings are therefore averaged for all but the magnons, and then add up to: Rh +11.6 meV. In the model, parallel spins lie 1.2 meV per spin below this order, with the structure held.", "Cooled in UppASD, the model ends in a spiral or canted state, 8.4 meV per spin below this order. That gain is 59.1% of the cooled state's energy. In that state the Rh–Rh pairs at 5.44 Å that are opposed in this order have a mean cosine of −0.22, and the Rh–Rh pairs at 7.69 Å that are opposed in this order have a mean cosine of −0.22.", "In a classical Monte Carlo (UppASD) the cooled state orders at 60 K, against 106 K in mean field. Since that state isn't the collinear order that was calculated, neither of its temperatures is given as a value. Couplings from small turns may not hold so far from the calculated order, so they suggest only that turning some spins would lower it.", "The response is on a k-mesh of 450 points, with a smearing of 0.1 eV.", "A metal's distant couplings converge slowly. In our test on 142 metals of up to 16 atoms, by the force theorem, a k-mesh 1.5 times as fine, with the couplings faded out by 36 Å, changed the mean-field temperature by a median 1%. It changed those stiffnesses and magnon speeds that we would give as values by a median 3%, and one in ten by over 14%, and it reversed the order's stability against small turns in 9 of the metals.", "The remaining notes are on the crystal's structure and ground state.", "The crystal's relaxation began in space group I4/m with 10 atoms in the primitive cell, and ended within 0.03 Å of the higher symmetry of space group Fm-3m.", "Against the structure on which the magnetic orders were first compared, the lowest one's relaxation shifts atoms by up to 0.04 Å.", "The ground state leaves out spin–orbit coupling, which is strong on Rh, and can change or remove the moments, and with them the order and any gap."]}, "run_times": {"this_property": ["r²SCAN single point (20 atoms, 75 k-points, spin-polarised, light settings): 10 s on 16 vCPUs (AMD EPYC).", "r²SCAN single point with exchange couplings (20 atoms, 450 k-points, spin-polarised): 8.8 min on 16 vCPUs (Intel Xeon).", "UppASD, classical Heisenberg Monte Carlo temperature scan with the model's ground state and spin waves (2 spins and 530 couplings per cell, supercells of some thousands of spins): 2.8 min on 2 vCPUs (AMD EPYC).", "Together these used 2.5 vCPU-hours."]}}